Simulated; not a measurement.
{"formula": "RaLa2ZnO5", "space_group": "I4/mcm", "property": "relaxed structure and formation energy", "method": {"name": "r²SCAN", "program": "dft", "known_error": "On oxides and halides in our tests, it missed measured formation enthalpies by 0.07 eV per atom and volumes by 1% on average."}, "notes": ["A learned potential took the relaxation's first steps, and DFT finished it. No distortion of lower symmetry was looked for, except any that an order of spins or orbitals brings, so the crystal may be unstable against one.", "The values with spin–orbit coupling rest on a further run, with no atom moved. All the others leave it out.", "The hull is built from a list of measured and predicted phases of these elements, in the same method. Most of those were relaxed by a learned potential and then loosely by DFT, which in a few left the potential's cell as it was.", "A label such as O1 counts that element's sites, in the structure's order.", "The formation energy is relative to bcc Ra, double hcp La, hcp Zn and O₂ molecules.", "Our list of phases has no other structure of this formula, so none was compared.", "Nearly all the compounds of Ra from which the hull is built are copies of like elements' compounds, so a missing competing phase is likelier than usual.", "Radium has no stable isotope, so this crystal is radioactive.", "The gap in r²SCAN is typically 20 to 30% too narrow, by our tests."], "values": {"formation_energy_eV_per_atom": -3.03, "energy_above_hull_meV_per_atom": 0, "cohesive_energy_eV_per_atom": 5.81, "band_gap_eV": 3.6, "gap_is_direct": false, "least_direct_gap_eV": 3.86, "density_g_per_cm3": 7.64, "volume_Å3_per_atom": 15.68, "magnetic_order": "none", "formation_energy_with_spin_orbit_eV_per_atom": -3.03, "band_gap_with_spin_orbit_eV": 3.56, "least_direct_gap_with_spin_orbit_eV": 3.82, "dimensions_of_bonding": 3, "is_polar": false, "nearest_neighbours_Å": {"Zn–O": 1.97, "La–O": 2.36, "Ra–O": 2.92}, "neighbours": {"Ra": "10 O (2 at 2.92 and 8 at 3.01 Å)", "La": "8 O (2 at 2.36, 2 at 2.56 and 4 at 2.71 Å)", "Zn": "4 O at 1.97 Å [ZnO₄ tetrahedron, angles 91 to 119°]", "O1": "4 La at 2.56 Å and 2 Ra at 2.92 Å", "O2": "1 Zn at 1.97 Å, 3 La (1 at 2.36 and 2 at 2.71 Å) and 2 Ra at 3.01 Å"}, "shortest_distances_of_other_pairs_Å": {"La–Zn": 3.4, "La–La": 3.45, "Ra–Zn": 3.47, "Ra–La": 3.89}, "lowest_mixture_of_other_formulas": [{"formula": "La2O3", "space_group": "P-3m1", "share_of_atoms": 0.556, "formation_energy_eV_per_atom": -3.683, "structure_is_from": "the Materials Project"}, {"formula": "RaZnO2", "space_group": "P3_121", "share_of_atoms": 0.444, "formation_energy_eV_per_atom": -2.16, "structure_is_by_analogy": true}], "energy_above_that_mixture_meV_per_atom": -24}, "structure": {"cell": {"a": 6.946, "c": 11.699}, "sites": [["Ra", "4a", 0, 0, 0.25], ["La", "8h", 0.1755, 0.6755, 0], ["Zn", "4b", 0, 0.5, 0.25], ["O", "4c", 0, 0, 0], ["O", "16l", 0.1428, 0.6428, 0.3677]], "relaxed_in": "r²SCAN", "before_relaxation": {"source": "a guess, made by putting other elements into another crystal's structure, with its cell estimated from like compounds, by learned potentials and a fit to DFT's volumes", "space_group": "I4/mcm", "cell": {"a": 6.96, "c": 11.653}, "sites": [["Ra", "4a", 0, 0, 0.25], ["La", "8h", 0.1737, 0.6737, 0], ["Zn", "4b", 0, 0.5, 0.25], ["O", "4c", 0, 0, 0], ["O", "16l", 0.1429, 0.6429, 0.3686]]}}, "notes_on_the_results": {"notes": ["Through its 10 O, Ra shares faces with 8 La, edges with 4 Ra and 4 Zn, and corners with 2 Ra and 8 La. Through its 8 O, La shares faces with 4 Ra and 5 La, edges with 2 Zn, and corners with 4 Ra, 2 La and 2 Zn. Through its 4 O, Zn shares edges with 4 Ra and 4 La, and corners with 4 La.", "The relaxed crystal is itself among the listed phases, one built by analogy with a form of BaLa₂ZnO₅.", "No moments survive from a start with parallel spins.", "The band gap is indirect, from Γ to the zone-boundary point k = (0, 0, 1). The least direct gap lies at a point near k = (0, 0, 0.34). Here k is in the reciprocal axes of the conventional cell."]}, "run_times": {"relaxation_and_ground_state": ["The learned potential PET-MAD, first guess at the structure, which DFT may not use (18 atoms): 12 s on 4 vCPUs (AMD EPYC).", "r²SCAN single point, 3 runs (18 atoms): from 10 s (3×3×3 k-mesh) to 61 s (128 k-points) on 4 vCPUs, summing to 93 s.", "r²SCAN relaxation (18 atoms, 32 k-points, 7 steps): 73 s on 4 vCPUs (Intel Xeon).", "r²SCAN single point with band energies, 4 runs (18 atoms, 32 k-points): from 12 s (bands at 12 k-points) to 28 s (bands at 42 k-points) on 4 vCPUs, summing to 73 s.", "r²SCAN+SOC single point with band energies (18 atoms, 3×3×3 k-mesh, bands at 10 k-points): 31 s on 16 vCPUs (AMD EPYC).", "Together these used 25 vCPU-minutes."]}}